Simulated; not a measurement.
{"material": "amorphous Sn₅₆In₄₄ oxide", "nominal_atomic_percent": {"In": 15.83, "O": 64.03, "Sn": 20.14}, "how_its_cells_were_made": "The learned potential PET-MAD-S 1.6 cooled 6 melts of about 101 atoms (starting temperature 3400 to 4300 K) at 75 to 280 K/ps, with its pressure corrected to DFT's, to 45% of their starting temperature, and then to 300 K in a few ps. VASP, in r²SCAN+rVV10 without spin, then relaxed each glass's atoms and volume at 0 K. Springs kept the hot anions from pairing. So fast a quench leaves more disorder than a real glass has, and the composition may really crystallise or unmix.", "cell": "Number 3 of 6. One cell's values scatter about the glass's.", "atoms_in_the_cell": {"In": 16, "O": 66, "Sn": 21}, "structure": {"method": "A learned potential's quench, last relaxed in r²SCAN+rVV10 by our DFT code.", "cubic_cell_side_angstrom": 11.047, "positions_angstrom": {"In": [[6.04, 2.41, 8.67], [10.02, 2.7, 7.43], [10.79, 9.08, 10.32], [1.4, 10.65, 2.29], [10.03, 4.33, 1.99], [3.7, 0.24, 10.56], [1.7, 5.31, 4.03], [5.27, 10.63, 7.65], [2.57, 2.79, 1.78], [0.69, 5.55, 7.02], [0.05, 8.72, 5.09], [6.66, 8.22, 5.9], [8.25, 10.66, 9.38], [0.1, 1.64, 10.64], [2.56, 8.28, 8.38], [9.29, 5.84, 4.91]], "O": [[0.59, 4.14, 5.29], [8.96, 0.83, 7.75], [6.93, 1.59, 1.97], [2.0, 9.08, 6.48], [10.9, 6.84, 5.68], [5.19, 6.9, 2.49], [10.46, 10.05, 6.49], [1.42, 9.88, 4.16], [8.68, 10.6, 2.07], [7.64, 8.14, 1.2], [3.09, 4.94, 9.37], [10.91, 0.88, 3.09], [1.63, 6.05, 0.81], [10.48, 4.73, 10.98], [0.18, 1.55, 6.15], [1.3, 1.32, 8.73], [5.05, 10.27, 0.74], [5.44, 1.57, 6.77], [3.19, 3.43, 7.03], [10.66, 5.91, 3.14], [9.48, 2.47, 0.98], [7.53, 3.09, 7.28], [5.32, 1.51, 4.23], [3.35, 4.57, 2.85], [4.43, 1.9, 1.37], [9.64, 4.69, 6.86], [5.34, 6.57, 5.44], [6.36, 0.43, 9.34], [2.16, 7.15, 3.05], [6.4, 3.99, 2.96], [1.68, 3.21, 10.79], [10.26, 8.53, 3.15], [2.52, 5.97, 5.95], [1.1, 9.07, 0.98], [8.3, 9.28, 4.93], [0.76, 4.02, 8.42], [2.43, 2.1, 4.04], [6.32, 7.22, 10.35], [3.82, 9.95, 8.95], [10.22, 7.33, 0.34], [4.76, 4.85, 0.48], [2.92, 0.45, 6.29], [9.65, 2.56, 9.42], [7.2, 9.81, 7.28], [1.03, 6.8, 8.82], [6.81, 3.16, 10.48], [8.06, 1.18, 4.82], [5.69, 4.85, 8.18], [4.11, 1.98, 9.46], [7.49, 4.63, 5.19], [0.85, 3.55, 2.58], [8.33, 5.45, 9.3], [4.21, 7.0, 8.09], [4.99, 3.9, 5.35], [8.01, 6.88, 6.66], [1.06, 9.69, 8.87], [3.94, 7.47, 0.17], [6.21, 9.48, 2.92], [9.99, 10.99, 10.51], [8.81, 8.63, 9.59], [4.93, 9.46, 5.88], [7.77, 6.97, 3.8], [3.63, 10.58, 3.16], [9.45, 3.08, 3.69], [1.96, 0.82, 0.71], [8.15, 5.19, 0.94]], "Sn": [[6.73, 2.68, 5.29], [4.23, 5.35, 6.71], [0.42, 7.41, 1.93], [6.19, 5.71, 3.85], [0.4, 2.42, 4.29], [8.6, 10.8, 6.17], [5.41, 0.3, 2.55], [5.65, 8.37, 1.08], [1.07, 10.97, 7.27], [8.71, 3.85, 10.53], [5.9, 3.28, 1.21], [7.71, 5.12, 7.41], [3.78, 2.17, 5.51], [3.47, 6.17, 1.68], [3.21, 9.88, 5.01], [4.8, 6.02, 9.8], [8.25, 8.91, 2.95], [8.9, 1.38, 2.64], [2.5, 2.97, 8.85], [8.33, 6.97, 10.73], [1.12, 5.23, 10.12]]}}, "density": {"method": "The volume that VASP's r²SCAN+rVV10 gave after the learned potential's quench.", "known_error": "It was 4% from the measured density (root mean square) in 45 oxide glasses and dense films.", "g_per_cm3": 6.63}, "thermal_conductivity": {"method": "Calculated by the harmonic theory of Allen and Feldman, in r²SCAN+rVV10 without spin, by our plane-wave PAW DFT code. That relaxed the cell's atoms again at its volume, to 0.003 eV/Å, and found its force constants by perturbation theory, at 500 eV and Γ. They were interpolated to 4×4×4 wavevectors, with the long-ranged forces of the Born charges. A mode's diffusivity sums its couplings to the others by the heat flux, and we gave that sum's delta function a Gaussian's standard deviation of 1 meV, which is four spacings of the lower half of the modes. The modes have Bose–Einstein statistics, and the structure is frozen at every temperature. Anharmonicity, the long free paths of sound waves, any electrons' heat and a film's interfaces are left out.", "known_error": "It usually reads low, and it failed its check on films. For about 55 bulk oxide glasses at room temperature, it gave a median 0.8 of the measured value, and 0.65 to 1.1 for eight in ten. About a quarter of those were measured as diffusivities, which we multiplied by our own heat capacities. For 19 oxide and nitride films the median was 0.8 too, but that range was 0.5 to 1.6, and it predicted the changes between one laboratory's films no better than assuming none. In–Zn and In–Ga–Zn oxides read 0.45 to 0.75, and no oxide of Hf or Zr could be checked. Other temperatures are nearly unchecked, and the cold values can be much lower still, as Si₃N₄'s was at 100 K.", "at_300_k_w_per_m_k": 0.764, "along_x_y_and_z_at_300_k_w_per_m_k": [0.766, 0.768, 0.758], "by_temperature_w_per_m_k": {"100 K": 0.431, "150 K": 0.566, "200 K": 0.657, "250 K": 0.72, "300 K": 0.764, "400 K": 0.817, "500 K": 0.846, "600 K": 0.863}}, "dielectric_response": {"method": "Perturbation theory in r²SCAN+rVV10 by our DFT code, on a shifted 2×2×2 mesh, with the ions' part from the harmonic modes at Γ. One soft mode can dominate that part in a cell.", "known_error": "These weren't themselves checked against measurements. In 356 oxide cells both constants were a median 2% above those of a method in VASP, whose static constant erred by about 25% against measured oxides. That one was 1.6 to 1.8 times too high for five of nine films with much La or Zr, and only 0.4 to 0.6 of the four highest measured constants, those of Nb₂O₅, SrTa₂O₆, LaLuO₃ and a bismuth borate.", "electronic_dielectric_constant": 4.33, "static_dielectric_constant": 15.2, "mean_born_charges_e": {"In": 3.32, "O": -2.1, "Sn": 4.06}}, "notes_on_the_results": {"remarks": ["3 of the 6 melts showed Bragg peaks at first, and ended amorphous only when cooled again, faster."]}, "run_times": ["r²SCAN+rVV10 relaxation, perturbation theory with a field and Allen–Feldman sums in our DFT code (103 atoms): 786 s on 16 vCPUs (AMD EPYC)."]}